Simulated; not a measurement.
{"formula": "C3H5LiO4", "space_group": "P2_1/c", "property": "spin–orbit splittings at the band edges", "method": {"name": "r²SCAN with spin–orbit coupling", "program": "dft", "known_error": "In our tests on 11 semiconductors with no atom heavier than tellurium, r²SCAN's split-off energies were typically 5% under the measured ones (in Carrier and Wei, arXiv:cond-mat/0403409), while its gaps are usually too narrow, and its spin splittings have had only one test against measurement (Sakano et al., arXiv:1205.3005)."}, "notes": ["The bands, and so the gap, were made self-consistent with spin–orbit coupling, with no atom moved.", "The crystal has an inversion, which with time reversal keeps every level twofold, so no band's spins are split.", "Coordinates of k are in the reciprocal axes of the conventional cell.", "The remaining notes are on the crystal's structure and ground state.", "The gap in r²SCAN+rVV10 is typically 20 to 30% too narrow, by our tests."], "values": {"r²SCAN_gap_without_the_coupling_eV": 5.52, "r²SCAN_gap_with_the_coupling_eV": 5.52, "valence_top_at": "Γ", "conduction_bottom_at": "near k = (0.5, 0.42, 0)", "valence_spin_splitting_meV": 0, "valence_spin_splitting_coefficient_α_eV_Å": 0, "conduction_spin_splitting_meV": 0, "conduction_spin_splitting_coefficient_α_eV_Å": 0}, "structure": {"cell": {"a": 4.982, "b": 11.395, "c": 8.69, "beta": 106.86}, "sites": [["Li", "4e", 0.1816, 0.1004, 0.2222], ["H", "4e", 0.2181, 0.61, 0.644], ["H", "4e", 0.2963, 0.0921, 0.7637], ["H", "4e", 0.3052, 0.6956, 0.232], ["H", "4e", 0.3383, 0.0241, 0.5885], ["H", "4e", 0.4475, 0.7105, 0.9757], ["C", "4e", 0.1176, 0.2366, 0.4913], ["C", "4e", 0.4238, 0.0909, 0.6797], ["C", "4e", 0.4113, 0.211, 0.6006], ["O", "4e", -0.0104, 0.175, 0.0215], ["O", "4e", 0.0205, 0.1673, 0.3757], ["O", "4e", 0.294, 0.5599, 0.7397], ["O", "4e", 0.5111, 0.6992, 0.2825]], "relaxed_in": "r²SCAN+rVV10", "starting_structure": "a measured one from the Crystallography Open Database"}, "ground_state": {"method": "r²SCAN+rVV10", "program": "dft", "energy_above_hull_meV_per_atom": 155, "magnetic_order": "none"}, "notes_on_the_results": {"notes": ["Without the coupling, neither edge is a threefold level that lies clear of the other bands, so no split-off energy is given."]}, "run_times": {"this_property": ["r²SCAN single point, 2 runs (52 atoms): 7 s (24 k-points) and 14 s (108 k-points) on 16 vCPUs (AMD EPYC).", "r²SCAN single point with band energies, 3 runs (52 atoms, 24 k-points): from 16 s (bands at 53 k-points) to 19 s (bands at 73 k-points) on 16 vCPUs (AMD EPYC), summing to 52 s.", "r²SCAN+SOC single point with band energies (52 atoms, 24 k-points, with a search for the band edges over many further k-points): 28 s on 16 vCPUs (AMD EPYC).", "Together these used 27 vCPU-minutes."]}}